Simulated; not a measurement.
{"formula": "Ag3Br5", "space_group": "P-1", "property": "spin–orbit splittings at the band edges", "method": {"name": "r²SCAN with spin–orbit coupling", "program": "dft", "known_error": "In our tests on 11 semiconductors with no atom heavier than tellurium, r²SCAN's split-off energies were typically 5% under the measured ones (in Carrier and Wei, arXiv:cond-mat/0403409), while its gaps are usually too narrow, and its spin splittings have had only one test against measurement (Sakano et al., arXiv:1205.3005)."}, "notes": ["The bands, and so the gap, were made self-consistent with spin–orbit coupling, with no atom moved.", "The crystal has an inversion, which with time reversal keeps every level twofold, so no band's spins are split.", "Coordinates of k are in the reciprocal axes of the conventional cell."], "caution": "The crystal's structure or ground state is in some doubt; see the notes after the results.", "values": {"r²SCAN_gap_without_the_coupling_eV": 0.76, "r²SCAN_gap_with_the_coupling_eV": 0.76, "valence_top_at": "zone-boundary point k = (0.5, 0, 0)", "conduction_bottom_at": "zone-boundary point k = (0.5, 0.5, 0.5)", "valence_spin_splitting_meV": 0, "valence_spin_splitting_coefficient_α_eV_Å": 0, "conduction_spin_splitting_meV": 0, "conduction_spin_splitting_coefficient_α_eV_Å": 0}, "structure": {"cell": {"a": 4.149, "b": 6.978, "c": 8.7, "alpha": 62.1, "beta": 74.11, "gamma": 86.17}, "sites": [["Ag", "1a", 0, 0, 0], ["Ag", "1e", 0.5, 0.5, 0], ["Ag", "1f", 0.5, 0, 0.5], ["Br", "1g", 0, 0.5, 0.5], ["Br", "2i", 0.1313, 0.4635, 0.7854], ["Br", "2i", 0.3974, 0.058, 0.2091]], "relaxed_in": "r²SCAN+rVV10", "starting_structure": "a calculated one from the Alexandria database"}, "ground_state": {"method": "r²SCAN+rVV10", "program": "dft", "energy_above_hull_meV_per_atom": 63, "magnetic_order": "none"}, "notes_on_the_results": {"notes": ["Without the coupling, neither edge is a threefold level that lies clear of the other bands, so no split-off energy is given.", "The remaining notes are on the crystal's structure and ground state.", "The crystal's relaxation moved far from the starting structure.", "At its size, the gap in r²SCAN+rVV10 is typically 20 to 40% too narrow, by our tests, and can be under half the real one."]}, "run_times": {"this_property": ["r²SCAN single point (8 atoms, 54 k-points): 7 s on 4 vCPUs (Intel Xeon).", "r²SCAN single point (8 atoms, 200 k-points): 13 s on 16 vCPUs (Intel Xeon).", "r²SCAN single point with band energies, 2 runs (8 atoms, 112 k-points): 7 s (bands at 60 k-points) and 11 s (bands at 324 k-points) on 16 vCPUs.", "r²SCAN single point with band energies (8 atoms, 112 k-points, bands at 15 k-points): 16 s on 4 vCPUs (Intel Xeon).", "r²SCAN+SOC single point with band energies (8 atoms, 72 k-points, with a search for the band edges over many further k-points): 24 s on 16 vCPUs (Intel Xeon).", "Together these used 16 vCPU-minutes."]}}